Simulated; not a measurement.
{"title": "A matched pair for the selective deposition of Ru: Ru(EtCp)(dmpd), with aniline as the inhibitor, on Cu(111) and on SiOCH", "precursor": "Ru(EtCp)(dmpd) [(2,4-dimethylpentadienyl)(ethylcyclopentadienyl)ruthenium]", "inhibitor": "aniline", "co-reactant": "H₂ [hydrogen]", "series": ["Selective deposition: each precursor, after aniline, on two surfaces. The first is bare Cu(111), and the second is methylated amorphous SiO₂ (a model of SiOCH), with 2.8 Si–CH₃ and 1.4 OH per nm²", "Selective deposition: Ru(EtCp)(dmpd) [(2,4-dimethylpentadienyl)(ethylcyclopentadienyl)ruthenium], after each inhibitor, on two surfaces. The first is bare Cu(111), and the second is methylated amorphous SiO₂ (a model of SiOCH), with 2.8 Si–CH₃ and 1.4 OH per nm²"], "method": "Plane-wave PAW DFT, on periodic slabs. Learned potentials quenched any glass and proposed the poses and paths, and r²SCAN+rVV10 refined the lowest, so it gives the structures, bond lengths and charges. The other functionals' energies are single points on those structures, with hybrids only where the slab has a gap. A lower pose or path may exist, and only a few sorts of first reaction were searched. On a layer those were up to three sorts at what is left of the surface, and one attack on the inhibitor.", "known_errors": "Such calculations failed our test of whether they predict a measured selectivity. A kinetic rule, which we fixed beforehand, turned their energies into a call of growth on one surface, on the other, or with no selectivity. It was right for 22 of 50 published cases (44%), where always saying “no selectivity” is right for 25. Of the 25 selective cases it got 6 and had 3 backwards, and it called 9 of the other 25 selective. Where all the functionals agreed it was right for 19 of 38. On 24 further cases it got 11, as does that same guess. This tests the slabs, the energies and that rule together, and says nothing of any one energy's accuracy. The simpler comparisons of rates that are given here weren't tested themselves, and neither they nor the methods' agreement should be read as a forecast of whether or where a film grows. Each surface is one small, ideal patch, which is taken to stay as it is. A rate is that of the most reactive site that was found, however scarce, so a face with few such sites can seem as reactive as one with many. Steps, grain boundaries, dirt, later reactions, the precursor's decomposition in the gas and the growth of nuclei are left out, so a ratio of first steps' rates isn't a film's selectivity. This method's transition states missed our check against measurements: r²SCAN+rVV10 put 18 of 19, mostly of small molecules on silicon and metals, lower against the gas than experiments do, and was off by 0.38 eV on average (76% of their mean size, or 3.7 decades in a rate at 250 °C), and rev-vdW-DF2 by 0.30 eV (59%). A second check judged r²SCAN+rVV10's mean errors by pass marks that we fixed beforehand. Its measurements are mostly of small molecules, and its desorptions mostly of weakly bound ones, near 200 K. The 55 free-energy barriers to desorption from metals were 22% off, mostly too high, which passes, but is no better than guessing one value for all (rev-vdW-DF2 was 30% off, mostly too low, and misses). Without Au and Ag r²SCAN+rVV10's error is 32%, which would miss. The 31 on bare oxides and graphite were 18% off, which passes (rev-vdW-DF2 was 29% off, and misses). The 20 prefactors of desorption were 1.5 decades off, mostly too high, which only just passes, but is no better than guessing one value for all. The 16 free-energy barriers to a first reaction on metals were 26% off, mostly too low, which misses (rev-vdW-DF2 was 26% off, mostly too low, and misses). The 14 free-energy barriers to a layer's decomposition on metals were 51% off, mostly too high, which misses, and is no better than guessing one value for all (rev-vdW-DF2 was 50% off, and misses). The worst was four times too high, in a perfect layer that left its fragments no free site, and 3 more layers gave no value. The 10 chances that a precursor reacts at a collision were 4.2 decades off, too high in 8, which misses, and is no better than guessing one value for all (rev-vdW-DF2 was 4.0 decades off, too high in 8, and misses). About half of those references are our estimates from the dose that saturates a face, whereas the calculation is for its best site. The 12 chances that H₂ or CH₄ reacts at a collision with a metal were 1.6 decades off, too high in 12, which passes (rev-vdW-DF2 was 1.0 decades off, too high in 10, and passes). The 43 full layers' densities were 27% off, which misses. On metals the outcome was right for 42 of 43 molecules that react on heating, and 18 of 27 that leave whole, which misses. Another 5 of its slowest cases hadn't ended. No rate was checked for a precursor of Mo, Ru or Hf, on a native oxide, or for any precursor on a layer. The SiOCH slab may not be in its lowest form. ", "definitions": "Energies are electronic ones, in eV, with no zero-point term. A binding energy, a top and a reaction energy count from the surface and the molecule apart, and are negative where they lie lower. A reaction's top is its highest saddle, or what stands in for one, and its products may lie higher still. Its barrier is that top above the whole molecule's bound state, as it's given. No barrier was searched between that state and the gas or a path's start, so the desorption barrier is taken as the binding's size. A reaction's values are those of the site where its path was followed, and its product may lie lower at another. A table of the fastest reaction's rates takes each method's own fastest at each temperature. But on a layer each reaction's way in from the gas was followed too, and gives the top where it's the harder step. A layer's loss counts from the intact layer, with any co-reactant apart. It's that of one of the better-held molecules, so a weaker one may go sooner, and the last ones later. A method that has no value for it is given r²SCAN+rVV10's in the fates. Those and the uptakes are a freshly dosed layer's, before any co-reactant. A star marks what is bound to the surface, and ·H a molecule or ligand that has taken up a hydrogen.", "rates": {"about": "Rates are by transition-state theory, from each named method's energies on r²SCAN+rVV10's structures, with a value for each temperature. The spread is the range of the methods' logarithms. rev-vdW-DF2 and optB88-vdW are close kin, so their agreement shows little. Gases are ideal, with their translation, rigid rotation, symmetry number and spin. Calculated vibrations are r²SCAN+rVV10's harmonic ones, of the whole molecule and of the surface's light atoms that it engages. A small imaginary one counts as real, and any under 50 cm⁻¹ is raised to that. Estimated vibrations come from a rule of ours, which turns a gas's rigid motions into soft vibrations and is fitted to calculated ones, so their prefactors are only typical ones. On 919 calculated states, most of them outside that fit, it misses the free energy's thermal part by 12% on average (about 13-fold in a rate at 280 °C), and by far more with bulky ligands, so it's shifted to match a like calculated state where there is one. For a bulky precursor that is bonded or reacting on an insulator's layer, that shift instead comes from fits of ours to how tightly its structure is held, made on about 4,000 calculated states. With each face left out in turn, they miss those states' thermal part by 5% on average (about threefold in a rate at 250 °C). They're less sure in the most crowded states, and at a top that is no saddle. On a conductor's layer the same fits are used, and are less sure, since they were made on insulators. They're corrected there by half of their mean miss on the clean face, for that precursor or else for others. Every site is taken to cover 0.2 nm², to match the calculated one, to ignore its neighbours and to trap each molecule that strikes it while it's empty. Desorption follows from that by detailed balance. “At once” marks a constant over kT/h, about 10¹³ s⁻¹, where this theory fails and no spread is given. A reaction's rate is how fast an unreacted site is converted for good, if that were its only reaction. A product can fall back until its by-product leaves, or until a further step uses it up, which is assumed to take a second. Only the time that a site spends unreacted is counted, so a rate can exceed that step's. A layer's group that leaves as a molecule counts as lost only once it's in the gas. An H atom that splits off an arriving molecule on a metal is assumed not to return. The rate includes the wait for a molecule, so it can't exceed the collisions, and methods that all reach that limit may still differ on the barrier. Tunnelling, other conformers and a weakly bound molecule's free gliding are left out, so the spread isn't the whole error. These are single steps on an ideal face, and not rates of growth.", "celsius": [150, 250, 350], "pressures_Pa": {"precursor": 10, "inhibitor": 100, "co-reactant": 100}}, "surfaces": {"Cu(111)": {"is": "bare Cu(111)", "work_function_eV": {"r²SCAN+rVV10": 4.93}}, "SiOCH": {"is": "methylated amorphous SiO₂ (a model of SiOCH), with 2.8 Si–CH₃ and 1.4 OH per nm²", "note": "This is one patch of 1.5 nm² of one glass, whose sites differ from each other and from other patches'. It has strained small rings, and hollows about 5 Å deep. Its methyls are all on top, where a real low-k film also has them inside, and often pores.", "slab's_band_edges_from_the_vacuum_eV": {"r²SCAN+rVV10": {"highest_filled": -7.73, "lowest_empty": -1.43}, "HSE06-D3(BJ)": {"highest_filled": -8.57, "lowest_empty": -1.24}}}}, "precursor_on_the_clean_surfaces": {"Cu(111)": {"cell": "0.88 nm², 64 atoms before the gas, 4×4 k-points and 510 eV", "doubts": ["Some of these results are doubtful; see the notes after them."], "whole_molecule": {"shortest_distances_Å": {"its H to the face's Cu": 2.24}, "bader_charge_of_the_bound_molecule_e": -0.02, "binding_energy_eV": {"r²SCAN+rVV10": -1.16, "rev-vdW-DF2": -0.9, "optB88-vdW": -1.16, "spread": "0.26 eV (22%)"}, "vibrations": "calculated", "desorption": {"log10_prefactor_per_second_at_250_C": 17.4, "log10_rate_constant_per_second": {"r²SCAN+rVV10": [4.2, 6.8, 8.4], "rev-vdW-DF2": [7.2, 9.2, 10.5], "optB88-vdW": [4.2, 6.7, 8.4], "spread": [3.0, 2.5, 2.1]}}}, "fastest_reaction_by_r²SCAN+rVV10_at_250_C": {"equation": "Ru(EtCp)(dmpd) → C₁₄H₁₉Ru* + H*, by C–H scission", "doubts": ["Some of these results are doubtful; see the notes after them."], "sort": "scission of one of its C–H bonds", "lengths_at_its_top_Å": {"C–H, parting": 1.62}, "bader_charge_of_the_gas's_atoms_at_its_end_e": -0.64, "reaction_energy_eV": {"r²SCAN+rVV10": -1.04, "rev-vdW-DF2": -0.49, "optB88-vdW": -0.63, "spread": "0.55 eV (53%)"}, "vibrations": "calculated", "log10_prefactor_per_second_at_250_C": 12.5, "notes_on_the_results": {"doubts": ["By r²SCAN+rVV10 at 250 °C its H could return within a second, so its rate holds only if that H is carried off.", "On its path the molecule comes near its periodic image, so the values include that contact."]}}, "other_reactions": [{"equation": "Ru(EtCp)(dmpd) → Ru(dmpd)* + EtCp*", "doubts": ["Some of these results are doubtful; see the notes after them."], "r²SCAN+rVV10": {"reaction_energy_eV": -0.92}, "notes_on_the_results": {"doubts": ["At 250 °C its product mostly falls back.", "One of its bonds parts where no saddle was located, so its saddle is that of another stage.", "On its path the molecule comes near its periodic image, so the values include that contact."]}}, {"equation": "Ru(EtCp)(dmpd) → Ru(EtCp)* + dmpd*", "doubts": ["Some of these results are doubtful; see the notes after them."], "r²SCAN+rVV10": {"reaction_energy_eV": -0.26}, "notes_on_the_results": {"doubts": ["At 250 °C its product mostly falls back.", "A stretch of its way has no located saddle, and a higher one may lie there.", "One of its bonds parts where no saddle was located, so its saddle is that of another stage.", "On its path the molecule comes near its periodic image, so the values include that contact.", "Its reaction energy is that of a lower form of the product, to which no way was calculated."]}}], "notes_on_the_results": {"doubts": ["The bound molecule comes within 2.6 Å of its periodic image, so its energy includes that contact."]}}}, "inhibitor_on_the_clean_surfaces": {"Cu(111)": {"cell": "0.88 nm², 64 atoms before the gas, 4×4 k-points and 510 eV", "whole_molecule": {"shortest_distances_Å": {"its N to the face's Cu": 2.21}, "bader_charge_of_the_bound_molecule_e": 0.06, "binding_energy_eV": {"r²SCAN+rVV10": -1.18, "rev-vdW-DF2": -0.86, "optB88-vdW": -0.96, "spread": "0.32 eV (27%)"}, "vibrations": "calculated", "desorption": {"log10_prefactor_per_second_at_250_C": 17.2, "log10_rate_constant_per_second": {"r²SCAN+rVV10": [4.3, 6.8, 8.4], "rev-vdW-DF2": [8.1, 9.8, 11.0], "optB88-vdW": [6.9, 8.9, 10.2], "spread": [3.8, 3.0, 2.6]}}}, "fastest_reaction_by_r²SCAN+rVV10_at_250_C": {"equation": "aniline → NHPh* + H*, by N–H scission", "doubts": ["Some of these results are doubtful; see the notes after them."], "sort": "scission of its N–H bond", "lengths_at_its_top_Å": {"N–H, parting": 1.62}, "bader_charge_of_the_gas's_atoms_at_its_end_e": -0.78, "vibrations": "calculated", "log10_prefactor_per_second_at_250_C": 12.5, "notes_on_the_results": {"doubts": ["By r²SCAN+rVV10 at 250 °C its H could return within a second, so its rate holds only if that H is carried off.", "Its reaction energy is that of a lower form of the product, to which no way was calculated."]}}, "other_reactions": [{"equation": "aniline → C₆H₆N* + H*, by C–H scission"}]}, "SiOCH": {"cell": "1.45 nm², 109 atoms before the gas, 1×1 k-points and 540 eV", "whole_molecule": {"shortest_distances_Å": {"its N to the face's H": 1.87, "its H to the face's O": 2.24}, "bader_charge_of_the_bound_molecule_e": 0.06, "binding_energy_eV": {"r²SCAN+rVV10": -0.93, "rev-vdW-DF2": -0.91, "optB88-vdW": -1.13, "HSE06-D3(BJ)": -1.05, "ωB97M-V": -0.98, "spread": "0.22 eV (24%)"}, "vibrations": "calculated", "desorption": {"log10_prefactor_per_second_at_250_C": 17.6, "log10_rate_constant_per_second": {"r²SCAN+rVV10": [7.8, 9.7, 10.9], "rev-vdW-DF2": [8.1, 9.9, 11.1], "optB88-vdW": [5.4, 7.8, 9.3], "HSE06-D3(BJ)": [6.3, 8.5, 9.9], "ωB97M-V": [7.2, 9.2, 10.5], "spread": [2.7, 2.1, 1.8]}}}, "fastest_reaction_by_r²SCAN+rVV10_at_250_C": {"equation": "aniline → NHPh* + H*, by N–H scission, opening one of the face's Si–O bonds", "doubts": ["Some of these results are doubtful; see the notes after them."], "sort": "scission of its N–H bond", "lengths_at_its_top_Å": {"N–H, parting": 1.48, "O–Si, parting": 1.95, "H–O, forming": 1.08, "N–Si, forming": 1.84}, "bader_charge_of_the_gas's_atoms_at_its_end_e": -0.11, "vibrations": "calculated", "log10_prefactor_per_second_at_250_C": 12.2, "notes_on_the_results": {"doubts": ["By r²SCAN+rVV10 at 250 °C its product mostly falls back, so its rate rests on the assumed further step, and would be higher if that is quicker."]}}, "other_reactions": [{"equation": "OH* + aniline → NHPh* + H₂O", "r²SCAN+rVV10": {"reaction_energy_with_the_by_product_in_the_gas_eV": 0.24}}]}}, "inhibitor_layers": {"Cu(111)": {"form": "a layer of C₆H₆N from aniline, held by N–Cu bonds (aniline → C₆H₆N* + ½ H₂)", "height_Å": 6.4, "bonds_to_the_face": {"N–Cu": {"for_each_molecule": 2.0, "mean_Å": 2.04}}, "share_of_the_face_hidden_from_above": 1.0, "widest_opening_from_above_Å": 0.1, "widest_opening_with_one_missing_Å": 1.8, "energy_of_adding_the_first_eV": {"r²SCAN+rVV10": -0.46, "rev-vdW-DF2": -0.1, "optB88-vdW": -0.18, "spread": "0.36 eV (78%)"}, "notes_on_the_results": {"doubts": ["At 200 °C, with the inhibitor at 100 Pa and what it gives off at 0.1 Pa, this layer's free energy is about 1.2 eV a cell above that of the clean face, by r²SCAN+rVV10 and a lone molecule's thermal terms. So it would fill only with more of the inhibitor, or less of that gas."]}}, "SiOCH": {"form": "a layer of C₆H₆N and H from aniline, held by N–Si bonds, in which each molecule has opened one of the face's own bonds (aniline → C₆H₆N* + H*)", "doubts": ["Some of these results are doubtful; see the notes after them."], "height_Å": 5.3, "bonds_to_the_face": {"N–Si": {"for_each_molecule": 1.0, "mean_Å": 1.73}}, "hydrogen_bonds": {"the face's O–H to its N": {"for_each_molecule": 0.2, "mean_Å": 1.81}}, "share_of_the_face_hidden_from_above": 0.88, "widest_opening_from_above_Å": 2.2, "widest_opening_with_one_missing_Å": 3.1, "face's_protons_left_in_the_cell": {"O–H": 8}, "energy_of_adding_the_first_eV": {"r²SCAN+rVV10": -0.95, "rev-vdW-DF2": -0.88, "optB88-vdW": -1.04, "HSE06-D3(BJ)": -1.04, "ωB97M-V": -0.98, "spread": "0.16 eV (17%)"}, "notes_on_the_results": {"doubts": ["By r²SCAN+rVV10 this form wouldn't be taken up in 100 s at 100 Pa and then stay for a second, between 100 and 300 °C, so the layer may not form.", "Its first molecule's energy is -0.95 eV in r²SCAN+rVV10, where the separate calculation of its reactions on the clean face gave -0.54, at another site or in another pose or cell.", "The layer with a hole lies 0.5 eV above the best packing of as many molecules, and one of its face's atoms is 3.3 Å from its place on the clean face. So the hole may be more reactive than a site that was never filled."]}}}, "precursor_on_a_full_layer": {"Cu(111)": {"note": "These take the layer as given, though r²SCAN+rVV10 doesn't show it to stay at 350 °C.", "not_searched": ["The clean face's reaction Ru(EtCp)(dmpd) → Ru(EtCp)* + dmpd* wasn't searched here.", "The products of scission of one of its C–H bonds didn't keep their bonds as DFT relaxed them."], "whole_molecule": {"shortest_distances_Å": {"its C to an inhibitor's H": 2.55}, "height_of_its_Ru_above_the_undisturbed_layer's_highest_heavy_atom_Å": 3.8, "bader_charge_of_the_bound_molecule_e": 0.01, "binding_energy_eV": {"r²SCAN+rVV10": -0.52, "rev-vdW-DF2": -0.46, "optB88-vdW": -0.66, "spread": "0.20 eV (38%)"}, "vibrations": "estimated", "desorption": {"log10_rate_constant_per_second": {"r²SCAN+rVV10": ["at once", "at once", "at once"], "rev-vdW-DF2": ["at once", "at once", "at once"], "optB88-vdW": [12.4, "at once", "at once"]}}}}, "SiOCH": "It wasn't calculated, since this layer isn't shown to stay at any of these temperatures, by any of the methods."}, "precursor_on_a_layer_with_one_molecule_missing": {"Cu(111)": {"note": "These take the layer as given, though r²SCAN+rVV10 doesn't show it to stay at 350 °C.", "not_searched": ["The clean face's reaction Ru(EtCp)(dmpd) → Ru(EtCp)* + dmpd* wasn't searched here.", "The products of scission of its Ru–EtCp bond didn't keep their bonds as DFT relaxed them."], "whole_molecule": {"shortest_distances_Å": {"its H to an inhibitor's C": 2.61}, "height_of_its_Ru_above_the_undisturbed_layer's_highest_heavy_atom_Å": 3.7, "bader_charge_of_the_bound_molecule_e": -0.01, "binding_energy_eV": {"r²SCAN+rVV10": -0.61, "rev-vdW-DF2": -0.56, "optB88-vdW": -0.81, "spread": "0.25 eV (41%)"}, "vibrations": "estimated", "desorption": {"log10_rate_constant_per_second": {"r²SCAN+rVV10": ["at once", "at once", "at once"], "rev-vdW-DF2": ["at once", "at once", "at once"], "optB88-vdW": [10.6, 12.2, "at once"]}}}}, "SiOCH": "It wasn't calculated, since this layer isn't shown to stay at any of these temperatures, by any of the methods."}, "comparison": {"about": "These are calculated steps on ideal slabs, and no forecast of whether or where a film grows, even where the methods agree. A rule that we built on such steps called 22 of 50 published cases of selective deposition rightly (44%), where always saying “no selectivity” gets 25. What follows comes from the same states as the rates above. The precursor's uptake is how often an empty site gains it for at least a second. Where the bound molecule stays that long, every collision is assumed to count, less any that a calculated saddle before that state turns back. Otherwise it's the collisions times the chance of its likeliest reaction that leaves its central atom there. It has a range where a product can fall back or carry that atom off, or where the whole molecule, if it ignored its neighbours, would fill most sites but leaves within a second, as the further step that uses that state up takes a second or no time. Where r²SCAN+rVV10 has a by-product leave within that second, its calculated exit is the further step, and gives no range. By our own criterion the inhibitor stays where a lone molecule takes the layer's form within 100 s at 100 Pa, and then can't return to the gas within a second. A form that loses an H to a metal, or an acidic one to a bare metallic nitride's N or a metal's adsorbed O (whose hop to the metal is assumed), stays instead unless it's over 0.2 eV uphill in free energy, with that H adsorbed or gone as H₂ at 0.1 Pa, and always where we lack the H's energy. The layer is then taken to be complete, unless heat removes one of its molecules, or takes one over the top of a scission on a metal (other than a β hydrogen's), within a second, which may only thin it, and the precursor then has no rate. Nor has it where a form that wouldn't last crosses such a top, or loses one of two fragments other than H, sooner than it returns to the gas. Otherwise, where no form stays the surface is taken to be clean, though a few molecules may still break there, and where only another form does, whose layer wasn't calculated, the precursor has no rate. A layer is full by our own cut-off on what a further molecule gains, and a missing molecule's site is as it was before the inhibitor came. Further bonds, cross-links and reactions of a molecule's leftover ligands are left out, and only a few sorts of loss were searched. A form that has given off a by-product is assumed not to return, though on a hydroxylated oxide it might, by taking a neighbouring OH's proton.", "the_inhibitor's_fate": {"Cu(111)": {"note": "These leave out its decomposition, which has no calculated rate.", "r²SCAN+rVV10": ["stays but may not fill its layer", "stays only if its by-product can't return", "doesn't stay"], "rev-vdW-DF2": ["doesn't stay", "doesn't stay", "doesn't stay"], "optB88-vdW": ["doesn't stay", "doesn't stay", "doesn't stay"]}, "SiOCH": {"r²SCAN+rVV10": ["doesn't stay by the paths that were found", "doesn't stay by the paths that were found", "doesn't stay"], "rev-vdW-DF2": ["doesn't stay by the paths that were found", "doesn't stay by the paths that were found", "doesn't stay"], "optB88-vdW": ["doesn't stay by the paths that were found", "doesn't stay by the paths that were found", "doesn't stay"], "HSE06-D3(BJ)": ["doesn't stay by the paths that were found", "doesn't stay by the paths that were found", "doesn't stay"], "ωB97M-V": ["doesn't stay by the paths that were found", "doesn't stay by the paths that were found", "doesn't stay"]}}, "log10_of_the_precursor's_uptake_on_Cu(111)_over_that_on_SiOCH": {"without the inhibitor": {"r²SCAN+rVV10": ["8.6 to 10.1", 7.9, 6.2], "rev-vdW-DF2": ["4.3 to 5.8", 3.9, 3.1], "optB88-vdW": ["1.7 to 3.2", 2.1, 1.4], "spread": [6.9, 5.8, 4.8]}}, "at_250_C": {"the inhibitor": "By r²SCAN+rVV10, on Cu(111) the inhibitor stays only if its by-product can't return, and on SiOCH it doesn't stay by the paths that were found. On Cu(111) the layer's form lasts only if the H that it loses is carried off. On Cu(111) the full layer's free energy is about 1.7 eV a cell above that of the clean face, with its by-product at 0.1 Pa, so it may not fill. On Cu(111) no rate is given for the layer's loss by heat or H₂. By rev-vdW-DF2 and optB88-vdW, on Cu(111) it doesn't stay.", "without the inhibitor": "By r²SCAN+rVV10, on Cu(111) the precursor is taken up by reacting (Ru(EtCp)(dmpd) → C₁₄H₁₉Ru* + H*, by C–H scission), at about 10^1 s⁻¹. On Cu(111) that holds only if the H that it loses doesn't return. On SiOCH the precursor is taken up by reacting (O–H* + Ru(EtCp)(dmpd) → O–Ru(EtCp)* + Hdmpd), at about 10^-7 s⁻¹. On SiOCH that reaction may have an easier way than the one that is given, so the rate may be too low. Its calculated uptake is at least tenfold faster on Cu(111) by all 3 methods."}}, "run_times": {"about": "Measured hours of all the calculations that this pair draws on, most of which other records share. A card is a GPU.", "programs": ["dft", "dft", "PET-MAD-S 1.6.0", "dft-python", "simple-dftd3 1.7"], "r²SCAN+rVV10": {"core_hours": 2322.32, "card_hours": 0.28}, "rev-vdW-DF2": {"core_hours": 237.73}, "optB88-vdW": {"core_hours": 317.2}, "HSE06-D3(BJ)": {"core_hours": 2.38, "card_hours": 0.12}, "ωB97M-V": {"core_hours": 9.59, "card_hours": 0.27}, "searches, and other runs": {"core_hours": 769.68, "card_hours": 0.31}}}